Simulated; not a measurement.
{"property": "core-level binding energies and their shifts (XPS)", "surface": "Ir(111), with a quarter layer of O in fcc hollows (2×2)", "species": "SiBr4 (silicon tetrabromide), after a reaction on the surface. It is split into Br2Si (bonded to the surface's Ir and O) and 2 × Br (bonded to the surface's Ir). Within the adsorbate 2 Br–Si bonds opened. Within the slab 2 Ir–O bonds opened.", "structure_from": "r²SCAN+rVV10 in our DFT code relaxed it, after a search with a learned potential. That search was for the whole adsorbate and met this product on the way, so other products may lie lower, and the barrier to it wasn't calculated. In that functional it lies at -3.26 eV from the clean slab and the free adsorbate.", "series": ["Core levels of the products of the adsorption of the compounds SiX4 on Ir(111), with a quarter layer of O in fcc hollows (2×2), changing the ligands"], "slab": "The slab was cut from the bulk crystal, with 4 atomic layers. The lowest 2 are held at the bulk's places. Here its cell has 64 Ir, 4 O, Si and 4 Br in all, on 1.02 nm², which makes 0.98 of the added species per nm².", "definition": "A binding energy is the energy that takes one electron out of that atom's core shell, with the other electrons relaxed and the nuclei held, as in the main line of an X-ray photoelectron spectrum (XPS). It counts from the Fermi level. For a shift from a gas, the clean face's work function is added. A shift is this line less the other, so that a positive one is a higher binding energy. Its initial-state part is the change in the depth of the shell's Kohn–Sham level without a hole, and its final-state part is the rest, which is negative where the hole is better screened. Satellites, multiplets and vibrations are left out.", "method": "Plane-wave PAW DFT in VASP 6.6.1, in r²SCAN, RPBE and PBEsol, all on that one structure, with a cutoff of 450 eV, real-space projectors, Gaussian smearing of 0.15 eV, a shifted 3×3 mesh, and the Coulomb kernel cut off across the vacuum. The PAW files are Ir, O, Si_GW and Br_GW. Each energy is the difference of two self-consistent total energies, with and without the hole (ΔSCF). The hole is spherical and has no spin, and the rest of the core is frozen. The runs have no spin. The electron goes to the Fermi level. Our own classical correction, for a charge and its mirror image with the calculated dipole, takes out the repulsion of the hole's periodic images. Charges are Bader's, from critic2, and count the hole's own. They're only a rough guide to a shift, since a hole makes its atom's basin swell, and the border between two atoms of one element moves easily. So a species' gain of Bader electrons overstates what the hole draws from the slab, most of all where its atom is bonded to the surface. A bond here is a distance within about 0.4 Å of the sum of two covalent radii.", "scale": "The calculation gives only differences, so each functional is made to match one measured line of each element, which no shift depends on: Si 2p3/2 at 107.1 eV in SiH4 gas (our estimate from the 107.3 eV that Ozaki et al., 2016 give for Si 2p, which we take for the doublet's centre); Br 3d5/2 at 77.36 eV in HBr gas (as given by Beach, 1985); Ir 4f7/2 at 60.8 eV from the Fermi level in iridium (as given by the X-Ray Data Booklet); O 1s at 539.9 eV in H2O gas (as given by Ozaki et al., 2016).", "known_errors": "Our lab check was on faces of metals, clean and with atoms or small molecules. r²SCAN missed 19 measured shifts of the substrate's own top atoms by 0.07 eV on average, or 20% of their mean size (RPBE by 0.06 eV and PBEsol by 0.06 eV), and by 0.1 at most, and had the right sign in 15 of the 15 of 0.2 eV or more. It missed 34 binding energies by 0.20 eV on average, or 0.05% (RPBE by 0.26 eV and PBEsol by 0.27 eV), and by 0.7 at most. In a change of those from one species or surface to another it missed by 0.29 eV, or 23% of the changes' mean size. That met our own marks. It had no case like this one, with such a species on this sort of substrate, so these values' errors may be larger. On the molecules by which we chose the PAW files, r²SCAN's shifts differed on average from those of all-electron PySCF, whose whole core relaxes, by 0.18 eV for Si (7%; 6 molecules; 0.11 eV in the final-state part alone), 0.08 eV for Br (3%; 4 molecules; 0.01 eV in the final-state part alone) and 0.03 eV for O (2%; 8 molecules; 0.05 eV in the final-state part alone). No all-electron calculation has tested the frozen core of Ir. In tests on Al, Cu or Ru, a line moved by 0.02 eV on average and 0.07 at most with the holes twice as far apart, at the same coverage (6 holes, in PBEsol); by 0.01 eV on average and 0.02 at most with a finer k-mesh (6 holes, in PBEsol); by 0.04 eV on average and 0.14 at most with a cutoff of 600 eV and exact projectors (6 holes, in r²SCAN). At the top of a tall species the holes' distance moved one by 0.11 eV. No thicker slab of a metal was tested. No shift of a surface species from a free molecule was checked against measurements, and such a one also has the error of the face's vacuum level. The lines are for this coverage, and include the field of the species in the other cells. In three PBEsol tests outside metals, a quarter of the coverage moved a line by 0.14 to 0.37 eV, or 14 to 27% of the species' change to the vacuum level. A line also depends on its structure: bonds 0.02 Å shorter moved one molecule's Hf 4f by 0.22 eV.", "substrate": {"about": "Its own lines are of a hole in a supercell of 64 atoms of the bulk crystal, at the slab's calculated lattice. The scales' crystals have lattices of their own, so even a pure metal's line can differ a little from the one that sets its scale.", "binding_energy_eV": {"Ir 4f7/2": {"r²SCAN": 60.81, "RPBE": 60.81, "PBEsol": 60.81}}, "clean_face's_work_function_eV": {"r²SCAN": 5.71, "RPBE": 5.47, "PBEsol": 5.73}, "work_function_with_the_species_in_r²SCAN_eV": 5.48}, "lines": [{"line": "Si 2p3/2", "atom": "Si1", "which_is": "Si in Br2Si, bonded to 2 Br, and to O and Ir of the surface", "atoms_like_it_with_itself": 1, "bond_lengths_ang": {"Br": [2.23, 2.36], "surface O": [1.61], "surface Ir": [2.33]}, "height_over_the_clean_face's_outermost_heavy_atom_ang": 0.9, "binding_energy_eV": {"r²SCAN": 100.57, "RPBE": 100.56, "PBEsol": 100.61}, "shifts": [{"from": "free SiBr4's Si bonded to 4 Br", "eV": {"r²SCAN": -3.37, "RPBE": -3.3, "PBEsol": -3.13}, "initial-state_part_in_r²SCAN_eV": -1.11, "final-state_part_in_r²SCAN_eV": -2.26}], "in_r²SCAN": {"bader_charge_without_and_with_the_hole_e": [2.4, 1.52], "species'_gain_of_bader_electrons_with_the_hole": 1.35, "correction_for_the_hole's_images_already_included_eV": -0.01}}, {"line": "Br 3d5/2", "atom": "Br2", "which_is": "Br, bonded to 3 Ir of the surface", "atoms_like_it_with_itself": 1, "bond_lengths_ang": {"surface Ir": [2.54, 2.69, 2.8]}, "height_over_the_clean_face's_outermost_heavy_atom_ang": 1.0, "binding_energy_eV": {"r²SCAN": 68.47, "RPBE": 68.63, "PBEsol": 68.64}, "shifts": [{"from": "free SiBr4's Br bonded to Si", "eV": {"r²SCAN": -2.36, "RPBE": -2.35, "PBEsol": -2.14}, "initial-state_part_in_r²SCAN_eV": 0.99, "final-state_part_in_r²SCAN_eV": -3.35}], "in_r²SCAN": {"bader_charge_without_and_with_the_hole_e": [-0.19, 0.12], "species'_gain_of_bader_electrons_with_the_hole": 0.75, "correction_for_the_hole's_images_already_included_eV": 0.0}}, {"line": "Br 3d5/2", "atom": "Br3", "which_is": "Br, bonded to 3 Ir of the surface", "atoms_like_it_with_itself": 1, "bond_lengths_ang": {"surface Ir": [2.6, 2.6, 2.62]}, "height_over_the_clean_face's_outermost_heavy_atom_ang": 0.8, "binding_energy_eV": {"r²SCAN": 68.99, "RPBE": 69.13, "PBEsol": 69.14}, "shifts": [{"from": "free SiBr4's Br bonded to Si", "eV": {"r²SCAN": -1.84, "RPBE": -1.84, "PBEsol": -1.65}, "initial-state_part_in_r²SCAN_eV": 1.49, "final-state_part_in_r²SCAN_eV": -3.33}], "in_r²SCAN": {"bader_charge_without_and_with_the_hole_e": [-0.17, 0.12], "species'_gain_of_bader_electrons_with_the_hole": 0.77, "correction_for_the_hole's_images_already_included_eV": 0.0}}, {"line": "Br 3d5/2", "atom": "Br4", "which_is": "Br in Br2Si, bonded to Si, and to Ir of the surface", "atoms_like_it_with_itself": 1, "bond_lengths_ang": {"Si": [2.36], "surface Ir": [2.57]}, "height_over_the_clean_face's_outermost_heavy_atom_ang": 1.4, "binding_energy_eV": {"r²SCAN": 68.89, "RPBE": 69.0, "PBEsol": 68.99}, "shifts": [{"from": "free SiBr4's Br bonded to Si", "eV": {"r²SCAN": -1.94, "RPBE": -1.97, "PBEsol": -1.8}, "initial-state_part_in_r²SCAN_eV": 0.76, "final-state_part_in_r²SCAN_eV": -2.7}], "in_r²SCAN": {"bader_charge_without_and_with_the_hole_e": [-0.45, 0.03], "species'_gain_of_bader_electrons_with_the_hole": 0.75, "correction_for_the_hole's_images_already_included_eV": -0.02}}, {"line": "Br 3d5/2", "atom": "Br5", "which_is": "Br in Br2Si, bonded to Si", "atoms_like_it_with_itself": 1, "bond_lengths_ang": {"Si": [2.23]}, "height_over_the_clean_face's_outermost_heavy_atom_ang": 2.8, "binding_energy_eV": {"r²SCAN": 68.83, "RPBE": 68.95, "PBEsol": 68.94}, "shifts": [{"from": "free SiBr4's Br bonded to Si", "eV": {"r²SCAN": -2.0, "RPBE": -2.02, "PBEsol": -1.85}, "initial-state_part_in_r²SCAN_eV": 0.06, "final-state_part_in_r²SCAN_eV": -2.06}], "in_r²SCAN": {"bader_charge_without_and_with_the_hole_e": [-0.65, 0.0], "species'_gain_of_bader_electrons_with_the_hole": 0.86, "correction_for_the_hole's_images_already_included_eV": -0.09}}, {"line": "Ir 4f7/2", "atom": "Ir6", "which_is": "surface Ir bonded to 9 Ir, and to Si of the species", "atoms_like_it_with_itself": 1, "bond_lengths_ang": {"Ir": "2.66 to 2.75", "species Si": [2.33]}, "height_over_the_clean_face's_outermost_heavy_atom_ang": -1.2, "binding_energy_eV": {"r²SCAN": 60.53, "RPBE": 60.53, "PBEsol": 60.52}, "shifts": [{"from": "the substrate's own line", "eV": {"r²SCAN": -0.28, "RPBE": -0.28, "PBEsol": -0.29}, "initial-state_part_in_r²SCAN_eV": -0.47, "final-state_part_in_r²SCAN_eV": 0.19}], "in_r²SCAN": {"bader_charge_without_and_with_the_hole_e": [-0.49, -0.62], "correction_for_the_hole's_images_already_included_eV": 0.0}}, {"line": "O 1s", "atom": "O7", "which_is": "surface O bonded to Ir, and to Si of the species", "atoms_like_it_with_itself": 1, "bond_lengths_ang": {"Ir": [2.07], "species Si": [1.61]}, "height_over_the_clean_face's_outermost_heavy_atom_ang": 0.8, "binding_energy_eV": {"r²SCAN": 529.16, "RPBE": 529.25, "PBEsol": 529.42}, "in_r²SCAN": {"bader_charge_without_and_with_the_hole_e": [-1.28, -0.84], "correction_for_the_hole's_images_already_included_eV": -0.01}}, {"line": "Ir 4f7/2", "atom": "Ir8", "which_is": "surface Ir bonded to O and 9 Ir, and to Br of the species", "atoms_like_it_with_itself": 3, "bond_lengths_ang": {"O": [2.06], "Ir": "2.66 to 2.82", "species Br": [2.69]}, "height_over_the_clean_face's_outermost_heavy_atom_ang": -1.1, "binding_energy_eV": {"r²SCAN": 60.68, "RPBE": 60.68, "PBEsol": 60.69}, "shifts": [{"from": "the substrate's own line", "eV": {"r²SCAN": -0.13, "RPBE": -0.13, "PBEsol": -0.12}, "initial-state_part_in_r²SCAN_eV": -0.11, "final-state_part_in_r²SCAN_eV": -0.02}], "in_r²SCAN": {"bader_charge_without_and_with_the_hole_e": [0.26, 0.09], "range_of_the_like_atoms'_initial-state_shifts_from_this_one_eV": [-0.09, 0.07], "correction_for_the_hole's_images_already_included_eV": 0.0}}, {"line": "Ir 4f7/2", "atom": "Ir9", "which_is": "surface Ir bonded to 9 Ir, and to Br of the species", "atoms_like_it_with_itself": 4, "bond_lengths_ang": {"Ir": "2.65 to 2.78", "species Br": [2.62]}, "height_over_the_clean_face's_outermost_heavy_atom_ang": -1.2, "binding_energy_eV": {"r²SCAN": 60.32, "RPBE": 60.33, "PBEsol": 60.35}, "shifts": [{"from": "the substrate's own line", "eV": {"r²SCAN": -0.49, "RPBE": -0.48, "PBEsol": -0.46}, "initial-state_part_in_r²SCAN_eV": -0.49, "final-state_part_in_r²SCAN_eV": 0.0}], "in_r²SCAN": {"bader_charge_without_and_with_the_hole_e": [0.02, -0.14], "range_of_the_like_atoms'_initial-state_shifts_from_this_one_eV": [-0.02, 0.23], "correction_for_the_hole's_images_already_included_eV": 0.0}}], "agreement_of_the_functionals": {"shifts_whose_sign_they_agree_on": 8, "shifts_whose_sign_they_disagree_on": 0, "their_mean_span": "0.13 eV, or 9% of the shifts' mean size"}, "clean_face's_top_atoms'_binding_energies_in_r²SCAN_eV": ["O bonded to 3 Ir, 0.0 Å deep: 530.22", "Ir bonded to O and 9 Ir, 1.2 Å deep: 60.71", "Ir bonded to 9 Ir, 1.3 Å deep: 60.08", "Ir bonded to 12 Ir, 3.4 Å deep: 60.88"], "structure": {"about": "In Å, with z along the outward normal. The atoms with lines are numbered, and the rest of the species and the slab's nearest atoms follow.", "cell_ang": [[10.844, 0.0, 0.0], [-5.422, 9.391, 0.0], [0.0, 0.0, 21.0]], "atoms": ["Si1 0.00 0.00 0.00", "Br2 -3.14 2.73 0.04", "Br3 2.47 2.48 -0.07", "Br4 -1.83 -1.41 0.44", "Br5 0.01 1.16 1.91", "Ir6 -0.25 0.98 -2.10", "O7 1.20 -1.08 -0.08", "Ir8 -1.56 3.30 -2.06", "Ir9 1.11 3.33 -2.15", "O -1.55 5.02 -0.91", "Ir 1.16 -1.37 -2.13", "Ir -4.30 3.35 -2.13", "Ir -1.61 -1.38 -2.12", "Ir 2.49 0.97 -2.19", "Ir 3.89 3.30 -2.09", "Ir -0.24 4.09 -4.29", "Ir -2.94 0.97 -2.13", "Ir 1.10 1.77 -4.34", "Ir -0.26 -0.57 -4.31", "Ir 2.47 4.12 -4.36", "Ir -1.62 1.79 -4.33", "Ir 2.40 5.73 -2.14", "Ir -0.16 5.75 -2.12", "Ir -2.95 4.13 -4.35", "Ir -2.99 5.73 -2.13", "O -7.01 5.01 -0.93", "O 1.05 9.51 -0.89", "Ir 3.82 -1.35 -2.20", "Ir -5.57 5.72 -2.14", "Ir 1.08 7.96 -2.14"]}, "run_times": ["the ground state of a slab in VASP, in PBEsol and then RPBE and then r²SCAN (73 atoms): 2,904 s on 16 vCPUs (Intel Xeon).", "a core hole of a slab in VASP, in PBEsol and then RPBE and then r²SCAN, 9 runs (73 atoms): 1,716 to 2,861 s each on 16 vCPUs (AMD EPYC, Intel Xeon)."]}